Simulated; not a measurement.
{"formula": "C13H17N3OS", "space_group": "P-1", "property": "effective masses", "method": {"name": "r²SCAN+rVV10 without spin–orbit coupling or phonons, as the bare bands' conductivity masses, averaged over each edge's carriers at 300 K", "program": "The DFT code and BoltzTraP2 26.3.1"}, "notes": ["A carrier's mass is the harmonic mean over directions.", "The distance to the next band is the least at one k-point, among the states within 0.1 eV of the edge.", "Values are capped at 50 mₑ. A heavier mass is only rough, and the interpolation's noise can make it far too light.", "Coordinates of k are in the reciprocal axes of the conventional cell.", "The remaining notes are on the crystal's structure and ground state.", "In a crystal of molecules, the gap in r²SCAN+rVV10 was typically 35 to 45% narrower than by G₀W₀ in our tests."], "values": {"electron_mass_mₑ": 4.0, "electron_masses_by_direction_mₑ": {"at 19° from a": 1.9, "at 4° from [1−10]": 4.5, "normal to the ab plane": "over 50"}, "electron_density_of_states_mass_mₑ": 4.4, "effective_density_of_conduction_states_at_300_K_per_cm3": 2.3e+20, "conduction_bottom_at": "zone-boundary point k = (0.5, 0.5, 0)", "distance_to_the_next_conduction_band_eV": 0.18, "hole_mass_mₑ": 4.6, "hole_masses_by_direction_mₑ": {"at 2° from b": 1.7, "normal to the ab plane": 29, "at 2° from the normal to the bc plane": "over 50"}, "hole_density_of_states_mass_mₑ": 7.9, "effective_density_of_valence_states_at_300_K_per_cm3": 5.5e+20, "valence_top_at": "zone-boundary point k = (0, 0.5, 0.5)", "distance_to_the_next_valence_band_eV": 0.16}, "structure": {"cell": {"a": 6.242, "b": 9.465, "c": 11.18, "alpha": 77.31, "beta": 85.37, "gamma": 76.37}, "sites": [["C", "2i", 0.018, 0.2526, 0.4197], ["C", "2i", 0.0324, 0.1638, 0.5501], ["C", "2i", 0.1084, 0.9352, 0.8513], ["C", "2i", 0.2096, 0.3777, 0.2541], ["C", "2i", 0.2315, 0.3488, 0.9319], ["C", "2i", 0.2994, 0.3677, 0.4616], ["C", "2i", 0.307, 0.2757, 0.5909], ["C", "2i", 0.3258, 0.47, 0.8837], ["C", "2i", 0.3303, 0.6928, 0.1737], ["C", "2i", 0.3583, 0.2084, 0.9261], ["C", "2i", 0.3943, 0.6856, 0.8207], ["C", "2i", 0.428, 0.812, 0.1265], ["C", "2i", 0.4574, 0.5529, 0.1669], ["H", "2i", -0.0182, 0.8939, 0.8168], ["H", "2i", 0.0265, 0.812, 0.6406], ["H", "2i", 0.0663, 0.3634, 0.9733], ["H", "2i", 0.0891, 0.4844, 0.2493], ["H", "2i", 0.1146, 0.6455, 0.5853], ["H", "2i", 0.0726, 0.0561, 0.8276], ["H", "2i", 0.1286, 0.857, 0.4153], ["H", "2i", 0.1193, 0.8944, 0.9501], ["H", "2i", 0.1516, 0.3164, 0.1959], ["H", "2i", 0.1515, 0.057, 0.5537], ["H", "2i", 0.1657, 0.7086, 0.2154], ["H", "2i", 0.1867, 0.4774, 0.4587], ["H", "2i", 0.2912, 0.1116, 0.9631], ["H", "2i", 0.3472, 0.3356, 0.6558], ["H", "2i", 0.3387, 0.9236, 0.1319], ["H", "2i", 0.4322, 0.1713, 0.5954], ["H", "2i", 0.4642, 0.386, 0.4326], ["O", "2i", 0.0982, 0.2425, 0.6303], ["N", "2i", 0.2296, 0.2894, 0.3779], ["N", "2i", 0.2372, 0.6203, 0.8742], ["N", "2i", 0.4163, 0.4124, 0.2054], ["S", "2i", 0.3713, 0.8763, 0.7768]], "relaxed_in": "r²SCAN+rVV10", "starting_structure": "a measured one from the Crystallography Open Database"}, "ground_state": {"method": "r²SCAN+rVV10", "program": "dft", "energy_above_hull_meV_per_atom": 192, "magnetic_order": "none"}, "notes_on_the_results": {"notes": ["The conduction band comes within 0.02 eV of its bottom at the zone-boundary point k = (0.5, 0.5, 0.5) too.", "Electrons, whose edge lies at the zone-boundary point k = (0.5, 0.5, 0): 1.90 mₑ at 19° from a, 4.51 at 4° from [1−10] and 130 normal to the ab plane, with a harmonic mean of 3.96. Their band comes within 0.02 eV of that edge at the zone-boundary point k = (0.5, 0.5, 0.5), where the gap counts as direct. Their density-of-states mass, with all bands and valleys, is 4.35 mₑ. At the edge's own wavevector, the next band lies 0.21 eV higher. Among the states within 0.1 eV of the edge, that vertical distance falls to about 0.18 eV.", "The valence band comes within 0.02 eV of its top at the zone-boundary point k = (0.5, 0.5, 0.5) too.", "Holes, whose edge lies at the zone-boundary point k = (0, 0.5, 0.5): 1.67 mₑ at 2° from b, 29.2 normal to the ab plane and 62 at 2° from the normal to the bc plane, with a harmonic mean of 4.61. Their band comes within 0.02 eV of that edge at the zone-boundary point k = (0.5, 0.5, 0.5), where the gap counts as direct. Their density-of-states mass, with all bands and valleys, is 7.88 mₑ. At the edge's own wavevector, the next band lies 0.27 eV lower. Among the states within 0.1 eV of the edge, that vertical distance falls to about 0.16 eV.", "The remaining notes are on the crystal's structure and ground state.", "Its volume ends 7% smaller than in the measured structure from which it began. The calculation leaves out thermal and zero-point expansion."], "on_the_method": {"known_error": "We have no test on crystals of molecules or on bands as narrow as its electrons' and holes', whose masses depend strongly on the functional, and whose real carriers often hop as small polarons."}}, "run_times": {"this_property": ["r²SCAN+rVV10 single point with band energies, 6 runs (70 atoms, 24 k-points): from 6 s (bands at 1 k-point) to 96 s (bands at 320 k-points) on 16 vCPUs, summing to 4.4 min.", "BoltzTraP2, band interpolation and Boltzmann transport (70 atoms, 5 bands, 481 irreducible k-points): 4 s on 4 vCPUs (Intel Xeon).", "Together these used 70 vCPU-minutes."]}}